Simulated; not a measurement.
{"formula": "La5Co2B6", "space_group": "R-3m", "property": "electric field gradients and quadrupole couplings", "method": {"name": "r²SCAN", "program": "dft", "known_error": "In our tests on 74 crystals, 83 quadrupole couplings of various elements lay typically 10% from the measured ones, and within 25% four times in five, though small ones can be far off."}, "notes": ["The gradients are for atoms at rest. Vzz is the tensor's principal value of largest size. A coupling is the size of eQVzz/h, for the isotope's tabulated quadrupole moment Q (Stone, IAEA, INDC(NDS)-0833, 2021). A site's number counts its element's sites in the structure's order.", "At La1, La2, La3 and Co, a coarser mesh of k-points may change the gradient by up to a quarter, or by 0.04 × 10²¹ V/m² where it is small.", "The remaining notes are on the crystal's structure and ground state.", "r²SCAN puts the magnetic metals Cr, Fe and Co too low in energy beside many of their compounds, so one that has been made can seem unstable, most of all where that element is among its competing phases."], "values": {"sites": {"La1": {"Vzz_1e21_V_per_m2": -19.9, "asymmetry": 0.0, "isotope": "139La", "quadrupole_coupling_size_MHz": 99.1, "highest_NQR_line_MHz": 21.2}, "La2": {"Vzz_1e21_V_per_m2": -24.2, "asymmetry": 0.0, "isotope": "139La", "quadrupole_coupling_size_MHz": 121, "highest_NQR_line_MHz": 25.8}, "La3": {"Vzz_1e21_V_per_m2": -23.5, "asymmetry": 0.0, "isotope": "139La", "quadrupole_coupling_size_MHz": 117, "highest_NQR_line_MHz": 25.1}, "Co": {"Vzz_1e21_V_per_m2": -1.71, "asymmetry": 0.0, "isotope": "59Co", "quadrupole_coupling_size_MHz": 17.3, "highest_NQR_line_MHz": 3.72}, "B": {"Vzz_1e21_V_per_m2": 0.52, "asymmetry": 0.04, "Vzz_axis": "along c", "isotope": "11B", "quadrupole_coupling_size_MHz": 0.51, "highest_NQR_line_MHz": 0.255}}}, "structure": {"cell": {"a": 5.44, "c": 25.928}, "sites": [["La", "3a", 0, 0, 0], ["La", "6c", 0, 0, 0.2488], ["La", "6c", 0, 0, 0.4187], ["Co", "6c", 0, 0, 0.1245], ["B", "18g", 0.3334, 0, 0.5]], "relaxed_in": "r²SCAN", "starting_structure": "a calculated one, made by putting other elements into a structure from the Materials Project or the Crystallography Open Database and relaxing it with the learned potential PET-OMat"}, "ground_state": {"method": "r²SCAN", "program": "dft", "energy_above_hull_meV_per_atom": 16, "magnetic_order": "none"}, "notes_on_the_results": {"notes": ["Among the atoms of B, Vzz lies along 3 different directions.", "By Löwdin's projections, B's p orbital along the axis of Vzz holds 0.83 electrons, and the two across it 0.85 each on average. These counts move charge from anions to cations, so they compare only between sites with like neighbours, and to about 0.03 electron. In our tests an imbalance of under 0.2 electron followed the gradient poorly."]}, "run_times": {"this_property": ["r²SCAN single point with electric field gradients (13 atoms, 864 k-points): 11 s on 16 vCPUs (AMD EPYC).", "r²SCAN single point with electric field gradients (13 atoms, 500 k-points): 22 s on 4 vCPUs (AMD EPYC).", "r²SCAN single point (13 atoms, 500 k-points): 30 s on 4 vCPUs (AMD EPYC).", "Together these used 6.4 vCPU-minutes."]}}